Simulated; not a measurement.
{"formula": "KLaP4O12", "space_group": "P2_1", "property": "band gap under pressure", "method": {"name": "r²SCAN, from cells of slightly less and more volume with the shape and atoms relaxed, at 0 K", "program": "dft", "known_error": "In our tests of r²SCAN on nine mostly stiff crystals without moments, the gap's dE/d ln V was on average 1.0 eV from the measured one and its dE/dP 7 meV per GPa, though a soft crystal's error per GPa can be many times that."}, "notes": ["The remaining notes are on the crystal's structure and ground state.", "The gap in r²SCAN is typically 20 to 30% too narrow, by our tests."], "values": {"gap_slope_with_pressure_meV_per_GPa": 127, "gap_slope_with_log_volume_eV": -5.43, "least_direct_gap_slope_with_log_volume_eV": -5.34, "hydrostatic_bulk_modulus_GPa": 42.9}, "structure": {"cell": {"a": 7.335, "b": 8.585, "c": 8.104, "beta": 92.06}, "sites": [["K", "2a", 0.2298, 0.0104, 0.2798], ["La", "2a", 0.2661, 0.693, 0.758], ["P", "2a", 0.0674, 0.0705, 0.899], ["P", "2a", 0.1236, 0.4397, 0.3954], ["P", "2a", 0.3969, 0.2686, 0.8922], ["P", "2a", 0.4979, 0.0457, 0.6195], ["O", "2a", 0.0413, 0.2869, 0.3491], ["O", "2a", 0.0468, 0.5727, 0.2724], ["O", "2a", 0.0582, 0.6045, 0.9649], ["O", "2a", 0.1091, 0.4982, 0.5672], ["O", "2a", 0.1855, 0.9311, 0.9248], ["O", "2a", 0.1873, 0.2224, 0.8641], ["O", "2a", 0.3326, 0.4323, 0.3467], ["O", "2a", 0.3299, 0.9481, 0.6113], ["O", "2a", 0.4186, 0.4266, 0.8206], ["O", "2a", 0.4556, 0.2387, 0.0676], ["O", "2a", 0.4708, 0.6475, 0.5258], ["O", "2a", 0.491, 0.6456, 0.2144]], "relaxed_in": "r²SCAN", "starting_structure": "a calculated one from the Materials Project"}, "ground_state": {"method": "r²SCAN", "program": "dft", "energy_above_hull_meV_per_atom": 0, "band_gap_eV": 5.9, "magnetic_order": "none"}, "notes_on_the_results": {"notes": ["With 2% less and more volume (steps of 0.02 in ln V), and the shape and atoms relaxed, the pressure changes by +0.89 and −0.82 GPa, which is a bulk modulus of 42.9 GPa. Each 1% of volume changes a by 0.40%, b by 0.39% and c by 0.20%, and the angles too.", "The r²SCAN gap changes by +105 meV when squeezed and by −112 meV when stretched, so dE/d ln V is −5.43 eV and dE/dP is 126.7 meV per GPa.", "The least direct gap changes by +103 meV when squeezed and by −111 meV when stretched, so its dE/d ln V is −5.34 eV and its dE/dP is 124.5 meV per GPa."]}, "run_times": {"this_property": ["r²SCAN relaxation in a fixed cell, 7 runs (36 atoms, 90 k-points): from 48 s (4 steps) to 2.3 min (7 steps) on 16 vCPUs, summing to 10 min.", "r²SCAN single point with band energies, 3 runs (36 atoms): from 25 s (24 k-points, bands at 37 k-points) to 30 s (3×3×3 k-mesh, bands at 33 k-points) on 16 vCPUs, summing to 82 s.", "Together these used 3.1 vCPU-hours."]}}